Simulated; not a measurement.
{"formula": "C10H12INO6S", "space_group": "P1", "property": "effective masses", "method": {"name": "r²SCAN+rVV10 without spin–orbit coupling or phonons, as the bare bands' conductivity masses, averaged over each edge's carriers at 300 K", "program": "The DFT code and BoltzTraP2 26.3.1"}, "notes": ["A carrier's mass is the harmonic mean over directions.", "The distance to the next band is the least at one k-point, among the states within 0.1 eV of the edge.", "A density-of-states mass gives the effective density of states at 300 K, and can lie under the conductivity mass where a band isn't parabolic.", "Spin–orbit coupling on its heavy atoms can change the masses markedly.", "Values are capped at 50 mₑ. A heavier mass is only rough, and the interpolation's noise can make it far too light.", "Coordinates of k are in the reciprocal axes of the conventional cell.", "The remaining notes are on the crystal's structure and ground state.", "In a crystal of molecules, the gap in r²SCAN+rVV10 was typically 35 to 45% narrower than by G₀W₀ in our tests."], "values": {"electron_mass_mₑ": 5.6, "electron_masses_by_direction_mₑ": {"at 11° from the normal to the bc plane": 2.3, "at 7° from b": 11, "at 2° from the normal to the ab plane": "over 50"}, "electron_density_of_states_mass_mₑ": 7.0, "effective_density_of_conduction_states_at_300_K_per_cm3": 4.7e+20, "conduction_bottom_at": "near k = (−0.45, 0.41, 0.07)", "distance_to_the_next_conduction_band_eV": 0.03, "hole_mass_mₑ": 21, "hole_masses_by_direction_mₑ": {"at 19° from [11−1]": 12, "at 15° from [111]": 22, "at 9° from [1−10]": "over 50"}, "hole_density_of_states_mass_mₑ": 10, "effective_density_of_valence_states_at_300_K_per_cm3": 8.4e+20, "valence_top_at": "near k = (−0.45, 0.41, 0.07)", "distance_to_the_next_valence_band_eV": 0.01}, "structure": {"cell": {"a": 7.275, "b": 7.991, "c": 11.037, "alpha": 100.48, "beta": 96.08, "gamma": 99.83}, "sites": [["C", "1a", 0, 0, 0], ["C", "1a", 0.0068, 0.0357, 0.1287], ["C", "1a", 0.094, 0.5329, 0.6276], ["C", "1a", 0.1209, 0.6536, 0.5354], ["C", "1a", 0.2167, 0.9478, 0.5198], ["C", "1a", 0.273, 0.4627, 0.6528], ["C", "1a", 0.3766, 0.049, 0.8692], ["C", "1a", 0.4076, 0.9326, 0.9614], ["C", "1a", 0.4444, 0.6489, 0.9767], ["C", "1a", 0.567, 0.1197, 0.8334], ["C", "1a", 0.5901, 0.6799, 0.322], ["C", "1a", 0.6164, 0.5461, 0.382], ["C", "1a", 0.6313, 0.8503, 0.3888], ["C", "1a", 0.6794, 0.58, 0.5092], ["C", "1a", 0.6962, 0.886, 0.5155], ["C", "1a", 0.7181, 0.751, 0.5756], ["C", "1a", 0.9335, 0.6934, 1.0007], ["C", "1a", 0.9462, 0.731, 0.1297], ["C", "1a", 0.9611, 0.8275, 0.9364], ["C", "1a", 0.9806, 0.9025, 0.1938], ["H", "1a", 0.0649, 0.6069, 0.7144], ["H", "1a", 0.0842, 0.9924, 0.5048], ["H", "1a", 0.2545, 0.3811, 0.7216], ["H", "1a", 0.3008, 0.3852, 0.5672], ["H", "1a", 0.3251, 0.0531, 0.5741], ["H", "1a", 0.284, 0.9707, 0.7871], ["H", "1a", 0.2601, 0.8962, 0.4317], ["H", "1a", 0.3519, 0.2638, 1.0068], ["H", "1a", 0.3222, 0.6117, 0.0222], ["H", "1a", 0.3917, 0.5695, 0.6892], ["H", "1a", 0.4704, 0.538, 0.9126], ["H", "1a", 0.548, 0.1975, 0.7633], ["H", "1a", 0.5355, 0.6508, 0.2238], ["H", "1a", 0.5683, 0.7058, 0.0453], ["H", "1a", 0.6341, 0.0135, 0.7959], ["H", "1a", 0.6137, 0.9549, 0.3414], ["H", "1a", 0.659, 0.2018, 0.9147], ["H", "1a", 0.728, 0.0183, 0.5678], ["H", "1a", 0.7639, 0.7775, 0.6749], ["H", "1a", 0.9014, 0.5601, 0.9503], ["H", "1a", 0.9398, 0.3161, 0.4929], ["H", "1a", 0.923, 0.6267, 0.1801], ["H", "1a", 0.9529, 0.8004, 0.8361], ["H", "1a", 0.9845, 0.9325, 0.2939], ["O", "1a", 0.0221, 0.3209, 0.9798], ["O", "1a", 0.0856, 0.6072, 0.4228], ["O", "1a", 0.1911, 0.8158, 0.5942], ["O", "1a", 0.2338, 0.2446, 0.3618], ["O", "1a", 0.3546, 0.3596, 0.164], ["O", "1a", 0.4064, 0.7724, 0.9012], ["O", "1a", 0.4374, -0.021, 0.0742], ["O", "1a", 0.6009, 0.258, 0.5275], ["O", "1a", 0.7165, 0.4868, 0.7211], ["O", "1a", 0.714, 0.352, 0.1478], ["O", "1a", 0.8614, 0.2167, 0.3374], ["O", "1a", 0.9823, 0.0909, 0.7859], ["N", "1a", 0.2904, 0.1932, 0.9198], ["N", "1a", 0.9363, 0.3886, 0.5802], ["S", "1a", 0.0627, 0.1619, 0.9132], ["S", "1a", 0.7237, 0.4176, 0.5924], ["I", "1a", 0.0537, 0.2854, 0.2503], ["I", "1a", 0.5515, 0.2988, 0.2545]], "relaxed_in": "r²SCAN+rVV10", "starting_structure": "a measured one from the Crystallography Open Database"}, "ground_state": {"method": "r²SCAN+rVV10", "program": "dft", "energy_above_hull_meV_per_atom": 380, "magnetic_order": "none"}, "notes_on_the_results": {"notes": ["Electrons, whose edge lies at a point near k = (−0.45, 0.41, 0.07): 2.29 mₑ at 11° from the normal to the bc plane, 11.3 at 7° from b and 110 at 2° from the normal to the ab plane, with a harmonic mean of 5.61. Their density-of-states mass, with all bands and valleys, is 7.03 mₑ. At the edge's own wavevector, the next band lies 0.18 eV higher. Among the states within 0.1 eV of the edge, that vertical distance falls to about 0.03 eV.", "Holes, whose edge lies at a point near k = (−0.45, 0.41, 0.07): 12.0 mₑ at 19° from [11−1], 22.3 at 15° from [111] and 58 at 9° from [1−10], with a harmonic mean of 20.6. Their density-of-states mass, with all bands and valleys, is 10.4 mₑ. At the edge's own wavevector, the next band lies 0.13 eV lower. Among the states within 0.1 eV of the edge, that vertical distance falls to about 0.01 eV.", "The remaining notes are on the crystal's structure and ground state.", "Its volume ends 7% smaller than in the measured structure from which it began. The calculation leaves out thermal and zero-point expansion."], "on_the_method": {"known_error": "We have no test on crystals of molecules or on bands as narrow as its electrons' and holes', whose masses depend strongly on the functional, and whose real carriers often hop as small polarons."}}, "run_times": {"this_property": ["r²SCAN+rVV10 single point with band energies, 6 runs (62 atoms, 18 k-points): from 24 s (bands at 1 k-point) to 4.3 min (bands at 255 k-points) on 16 vCPUs, summing to 13 min.", "BoltzTraP2, band interpolation and Boltzmann transport (62 atoms, 8 bands, 550 irreducible k-points): 6 s on 4 vCPUs (AMD EPYC).", "Together these used 3.5 vCPU-hours."]}}